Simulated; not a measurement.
{"formula": "WFeIr2", "space_group": "I4/mmm", "property": "relaxed structure and formation energy", "method": {"name": "r²SCAN", "program": "dft", "known_error": "On magnetic metals in our tests, it missed measured formation enthalpies by 0.08 eV per atom and volumes by 2% on average. Its competing phases and elements may have used any of our builds. Put on one zero, their energies agreed within 0.13 meV per atom in nine of ten, but about one magnetic run in fifty ended in another state."}, "notes": ["A learned potential took the relaxation's first steps, and DFT finished it. No distortion of lower symmetry was looked for, except any that an order of spins or orbitals brings, so the crystal may be unstable against one.", "The values with spin–orbit coupling rest on a further run, with no atom moved and the spins started along c. All the others leave it out.", "The hull is built from a list of measured and predicted phases of these elements, in the same method. Most of those were relaxed by a learned potential and then loosely by DFT, which in a few left the potential's cell as it was.", "In our tests the cohesive energies of 22 transition metals missed by 0.4 eV per atom on average, and a compound carries its elements' errors in proportion.", "The states at the Fermi level are averaged over about 0.1 eV.", "The formation energy is relative to bcc W, ferromagnetic bcc Fe and fcc Ir.", "Our list of phases has no other structure of this formula, so none was compared.", "r²SCAN puts the magnetic metals Cr, Fe and Co too low in energy beside many of their compounds, so one that has been made can seem unstable, most of all where that element is among its competing phases. In our tests, the formation energies of CoSb, Co₂P, Zr₂Co, HfCo₂, FeGe, FeSi and Cr₃Si lay about 0.1 to 0.2 eV per atom above measured ones, but those of Pt's alloys with Cr or Fe (CrPt₃, FePt, FePt₃ and Fe₃Pt) lay about as far below.", "r²SCAN can give a metal moments that are too large, or that the real one lacks, and can choose the wrong order."], "values": {"formation_energy_eV_per_atom": -0.252, "energy_above_hull_meV_per_atom": 36, "cohesive_energy_eV_per_atom": 6.97, "band_gap_eV": 0.0, "states_at_fermi_level_per_eV_per_atom": 0.52, "unenhanced_sommerfeld_coefficient_mJ_per_K2_per_mol_of_atoms": 1.22, "density_g_per_cm3": 18.43, "volume_Å3_per_atom": 14.06, "magnetic_order": "ferromagnetic", "kind_of_order_is_decided_in_this_method": true, "net_moment_μB_per_formula_unit": 2.73, "formation_energy_with_spin_orbit_eV_per_atom": -0.247, "band_gap_with_spin_orbit_eV": 0.0, "states_at_fermi_level_with_spin_orbit_per_eV_per_atom": 0.53, "dimensions_of_bonding": 3, "is_polar": false, "nearest_neighbours_Å": {"Fe–Ir": 2.69, "W–Ir": 2.69}, "neighbours": {"W": "8 Ir at 2.69 Å and 4 Fe at 2.74 Å [cuboctahedron]", "Fe": "8 Ir at 2.69 Å and 4 W at 2.74 Å [cuboctahedron]", "Ir": "4 W at 2.69 Å, 4 Fe at 2.69 Å and 4 Ir at 2.74 Å [cuboctahedron]"}, "shortest_distances_of_other_pairs_Å": {"W–W": 3.88, "Fe–Fe": 3.88}, "lowest_mixture_of_other_formulas": [{"formula": "WIr2", "space_group": "Pnma", "share_of_atoms": 0.5, "formation_energy_eV_per_atom": -0.367, "structure_is_from": "Alexandria"}, {"formula": "Fe3Ir", "space_group": "P4/mmm", "share_of_atoms": 0.333, "formation_energy_eV_per_atom": -0.164, "structure_is_by_analogy": true}, {"formula": "WIr", "space_group": "Pmma", "share_of_atoms": 0.167, "formation_energy_eV_per_atom": -0.301, "structure_is_from": "the Materials Project"}], "energy_above_that_mixture_meV_per_atom": 36}, "structure": {"cell": {"a": 3.879, "c": 7.476}, "sites": [["W", "2a", 0, 0, 0], ["Fe", "2b", 0, 0, 0.5], ["Ir", "4d", 0, 0.5, 0.25]], "relaxed_in": "r²SCAN", "before_relaxation": {"source": "a calculated one from the Alexandria database", "space_group": "I4/mmm", "cell": {"a": 3.881, "c": 7.564}, "sites": [["W", "2a", 0, 0, 0], ["Fe", "2b", 0, 0, 0.5], ["Ir", "4d", 0, 0.5, 0.25]]}}, "run_times": {"relaxation_and_ground_state": ["The learned potential PET-OMat, first guess at the structure, which DFT may not use (4 atoms): 12 s on 4 vCPUs (Intel Xeon).", "r²SCAN single point, 12 runs: from 4 s (4 atoms, 147 k-points, spin-polarised) to 39 s (8 atoms, 810 k-points, spin-polarised) on 4 vCPUs (Intel Xeon), summing to 2.4 min.", "r²SCAN single point (16 atoms, 256 k-points, spin-polarised, light settings): 11 s on 16 vCPUs (Intel Xeon).", "r²SCAN relaxation (4 atoms, 800 k-points, spin-polarised, 5 steps): 17 s on 4 vCPUs (Intel Xeon).", "r²SCAN relaxation, 3 runs (spin-polarised): from 9 s (8 atoms, 810 k-points, 3 steps) to 18 s (4 atoms, 3,888 k-points, 4 steps) on 16 vCPUs (Intel Xeon), summing to 43 s.", "r²SCAN single point with band energies (4 atoms, 3,888 k-points, bands at 301 k-points, spin-polarised): 11 s on 16 vCPUs (Intel Xeon).", "r²SCAN single point with density of states (4 atoms, 15×15×15 k-mesh, spin-polarised): 9 s on 16 vCPUs (Intel Xeon).", "r²SCAN+SOC single point with density of states (4 atoms, 15×15×15 k-mesh): 36 s on 16 vCPUs (Intel Xeon).", "Together these used 41 vCPU-minutes."]}}